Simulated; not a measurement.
{"formula": "Mn2S3", "space_group": "R-3", "property": "Bader charges", "method": {"name": "r²SCAN, with Bader's analysis of the density", "program": "our DFT code", "known_error": "In our tests on over 100 crystals, our DFT code's and VASP's mean charges of an element differed by 0.01 e in the median, and by about 0.3 e at most, in perchlorates, where our DFT code's match a calculation with all the electrons."}, "notes": ["A Bader charge is not an oxidation state: in a salt it's usually smaller, and in an alloy it also counts how the atoms share the space.", "Our own script averages the atoms' charges, and gives any maximum of the density on a bond between two like atoms of a non-metal or metalloid to those atoms.", "Electrons between the atoms, as in an electride, count as an atom's unless the density has a maximum there.", "The remaining notes are on the crystal's structure and ground state.", "Without a U, r²SCAN can turn an insulating sulfide or selenide with moments into a metal, as r²SCAN did GaV₄S₈ in our tests, though most such metals had no gap in HSE06 either.", "r²SCAN can give a metal moments that are too large, or that the real one lacks, and can choose the wrong order.", "r²SCAN's large moments on Mn made several metals' volumes over 5% too large in our tests."], "caution": "The crystal's structure or ground state is in some doubt; see the notes after the results.", "structure": {"cell": {"a": 6.017, "c": 17.621}, "sites": [["Mn", "3a", 0, 0, 0], ["Mn", "3b", 0, 0, 0.5], ["Mn", "6c", 0, 0, 0.1708], ["S", "18f", 0.0167, 0.3432, 0.7573]], "relaxed_in": "r²SCAN", "starting_structure": "a calculated one from the Alexandria database"}, "values": {"mean_charges_e": {"Mn": 1.32, "S": -0.88}, "mean_basin_volumes_Å3": {"Mn": 9.9, "S": 24.1}}, "ground_state": {"method": "r²SCAN", "program": "our DFT code", "energy_above_hull_meV_per_atom": 39, "magnetic_order": "antiferromagnetic"}, "notes_on_the_results": {"notes": ["The remaining notes are on the crystal's structure and ground state.", "In its magnetic order, a distortion strains the crystal by up to 1.2% and shifts atoms by up to 0.04 Å, which is averaged out in the structure that is given."]}, "run_times": {"this_property": ["Our DFT code, r²SCAN single point with Bader charges (20 atoms, 224 k-points, spin-polarised): 2.1 min on 16 vCPUs (AMD EPYC)."]}}